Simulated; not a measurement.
{"formula": "C12H14CuN4O4", "space_group": "P2_1", "property": "band gap", "method": {"name": "HSE06, without phonons or spin–orbit coupling", "program": "dft", "known_error": "In our tests on nine magnetic oxides of copper, HSE06's gap was always wider than the measured one, by 1.4 eV on average."}, "notes": ["The least direct gap is taken within one spin.", "Excitations within a partly filled d shell can absorb light far below this gap.", "Coordinates of k are in the reciprocal axes of the conventional cell.", "The remaining notes are on the crystal's structure and ground state.", "r²SCAN binds monovalent Cu in oxides too weakly against divalent Cu and the metal, by about 0.1 eV for each Cu atom in our test against measurement. So it makes Cu₂O unstable against CuO and Cu, though the real one is stable.", "r²SCAN+rVV10 can choose the wrong magnetic order, or give one to a crystal that really has none."], "caution": "The crystal's structure or ground state is in some doubt; see the notes after the results.", "structure": {"cell": {"a": 7.416, "b": 9.411, "c": 9.482, "beta": 89.95}, "sites": [["Cu", "2a", 0.2348, 0.0023, 0.2477], ["C", "2a", 0.0009, 0.1918, 0.7074], ["C", "2a", 0.098, 0.6798, 0.7937], ["C", "2a", 0.0882, 0.497, 0.9336], ["C", "2a", 0.1801, 0.0732, 0.5188], ["C", "2a", 0.191, 0.158, 0.656], ["C", "2a", 0.2442, 0.5671, 0.9617], ["C", "2a", 0.2708, 0.4046, 0.5657], ["C", "2a", 0.329, 0.9117, 0.9799], ["C", "2a", 0.3902, 0.7913, 0.8795], ["C", "2a", 0.414, 0.4927, 0.5878], ["C", "2a", 0.4534, 0.841, 0.7361], ["C", "2a", 0.4615, 0.3035, 0.7122], ["O", "2a", 0.1276, 0.9485, 0.5275], ["O", "2a", 0.2595, 0.8654, 0.0942], ["O", "2a", 0.223, 0.1368, 0.4045], ["O", "2a", 0.3567, 0.0376, 0.95], ["N", "2a", 0.0026, 0.0679, 0.1716], ["N", "2a", 0.2497, 0.6817, 0.8726], ["N", "2a", 0.3033, 0.2851, 0.6448], ["N", "2a", 0.4675, 0.929, 0.3198], ["H", "2a", 0.005, 0.2371, 0.8128], ["H", "2a", 0.067, 0.7568, 0.7127], ["H", "2a", 0.067, 0.7656, 0.364], ["H", "2a", 0.0762, 0.5932, 0.2875], ["H", "2a", 0.0356, 0.4017, 0.9806], ["H", "2a", 0.1497, 0.4161, 0.5041], ["H", "2a", 0.2572, 0.0907, 0.734], ["H", "2a", 0.3416, 0.8697, 0.6674], ["H", "2a", 0.3524, 0.5475, 0.0347], ["H", "2a", 0.4391, 0.5965, 0.5443], ["H", "2a", 0.5344, 0.7598, 0.6847], ["H", "2a", 0.5023, 0.7397, 0.9348], ["H", "2a", 0.4826, 0.7265, 0.2161], ["H", "2a", 0.4615, 0.4345, 0.2507]], "relaxed_in": "r²SCAN+rVV10", "starting_structure": "a measured one from the Crystallography Open Database"}, "values": {"band_gap_eV": 3.92, "gap_type": "between opposite spins", "valence_top_at": "zone-boundary point k = (0.5, 0.5, 0.5)", "conduction_bottom_at": "zone-boundary point k = (0.5, 0, 0.5)", "least_direct_gap_eV": 4.0, "least_direct_gap_at": "zone-boundary point k = (0.5, 0, 0.5)", "sizes_of_the_largest_moments_within_atomic_spheres_μB": {"Cu": 0.72}}, "ground_state": {"method": "r²SCAN+rVV10", "program": "dft", "energy_above_hull_meV_per_atom": 204, "band_gap_eV": 1.84, "magnetic_order": "ferromagnetic", "kind_of_order_is_decided_in_this_method": false}, "notes_on_the_results": {"notes": ["The valence top is in the majority spin, and the conduction bottom in the other.", "The remaining notes are on the crystal's structure and ground state.", "Its volume ends 7% smaller and its cell's b ends 6% shorter than in the measured structure from which it began. The calculation leaves out thermal and zero-point expansion.", "The magnetic order is undecided, since the lowest states are too close to rank with confidence. The spins lie 7.4 Å or more apart and hardly couple, so they would be paramagnetic at all but the lowest temperatures."]}, "run_times": {"this_property": ["HSE06 single point with band energies (70 atoms, 12 k-points, bands at 8 k-points, spin-polarised): 99 s on 32 vCPUs (AMD EPYC)."]}}